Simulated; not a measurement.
{"formula": "Ca6Ga2O", "space_group": "P2_1/c", "property": "surface energy and work function", "of": {"face": "(0 0 1)", "termination": "half a plane of O, with 2 Ca at 0.41 Å beneath it as cut"}, "method": {"name": "r²SCAN on a slab", "program": "dft", "known_error": "In our r²SCAN tests on four faces of Fe and Ni, work functions were 0.25 to 1.0 eV too low, and Fe's mean surface energy matched measurement; other magnets' are untested."}, "notes": ["The slab was started in the crystal's magnetic order, and no other was tried at the face.", "The surface stress is rough: in our test on one face of a metal, it went from 0.8 to 1.9 N/m with the mesh and the thickness.", "The cut leaves half of one plane on each side, and a face that ends in a whole plane can have very different values.", "The cut breaks 8.2 Ca–Ga (3.42 to 3.43 Å) and 6.2 Ca–O (2.40 to 2.43 Å) bonds per nm², for the two new faces together.", "The slab is bare and stoichiometric. A learned potential (PET-OMat) chose its cut and starting positions, from which r²SCAN relaxed it. A reconstruction may have been missed, and no other thickness was tried.", "The remaining notes are on the crystal's structure and ground state.", "r²SCAN can give a metal moments that are too large, or that the real one lacks, and can choose the wrong order."], "caution": "Some of these results are doubtful; see the notes after them.", "structure": {"cell": {"a": 6.897, "b": 7.067, "c": 11.92, "beta": 125.09}, "sites": [["Ca", "4e", 0.1593, 0.0142, 0.2397], ["Ca", "4e", 0.2368, 0.7207, 0.0415], ["Ca", "4e", 0.3228, 0.1986, 0.0422], ["Ga", "4e", 0.2643, 0.0495, 0.7499], ["O", "2a", 0, 0, 0]], "relaxed_in": "r²SCAN", "starting_structure": "a calculated one from the Alexandria database", "slab": {"atoms": 72, "thickness_A": 19.5, "surface_cell": {"a": 7.07, "b": 13.79, "gamma": 90.0}}}, "values": {"surface_energy_J_per_m2": 0.75, "work_function_eV": 2.73, "tensile_surface_stress_averaged_over_directions_N_per_m": -0.3, "outer_atoms_move_out_from_slab_middle_A": {"O": -0.38}}, "ground_state": {"method": "r²SCAN", "program": "dft", "energy_above_hull_meV_per_atom": 63, "magnetic_order": "ferromagnetic", "kind_of_order_is_decided_in_this_method": false}, "notes_on_the_results": {"notes": ["Relaxing moves Ca atoms by up to 1.2 Å, so the values are of a face that has rearranged, and may no longer end as it was cut.", "The final run, on a finer mesh than the relaxation's, leaves forces of up to 0.09 eV/Å, so the moves are rough.", "Another cut of this face gives 0.71 J/m², as the mean of its two sides.", "Another cut of this face, which the learned potential puts about as low or lower, wasn't calculated to the end or failed a check.", "The remaining notes are on the crystal's structure and ground state.", "The magnetic order is undecided, since a rougher run with opposed spins, which are slight within the atomic spheres, ended near or below parallel spins and wasn't followed up."]}, "run_times": {"this_property": ["The learned potential PET-OMat, first guess at the structure, which DFT may not use (18 atoms): 12 s on 4 vCPUs (AMD EPYC).", "The learned potential PET-OMat, screening and relaxations of candidate slabs, 3 runs (at most 96 atoms): from 81 s (1 face) to 8.2 min (13 faces) on 16 vCPUs (AMD EPYC), summing to 12 min.", "r²SCAN relaxation in a fixed cell, 4 runs (spin-polarised, cell with vacuum): from 5.8 min (36 atoms, 24 k-points, 5 steps) to 17 min (72 atoms, 18 k-points, 8 steps) on 16 vCPUs, summing to 49 min.", "r²SCAN relaxation in a fixed cell (72 atoms, 18 k-points, spin-polarised, cell with vacuum, 8 steps): 46 s on one H100 GPU.", "r²SCAN single point, 8 runs (spin-polarised): from 1.9 min (18 atoms, 480 k-points) to 12 min (72 atoms, 32 k-points, cell with vacuum) on 16 vCPUs (AMD EPYC), summing to 40 min.", "r²SCAN single point (18 atoms, 480 k-points, spin-polarised): 8 s on one H100 GPU.", "r²SCAN relaxation in a fixed cell, with its SCF unconverged, 2 runs (72 atoms, 18 k-points, spin-polarised, cell with vacuum): 2.1 to 5.0 h each on 16 vCPUs.", "r²SCAN relaxation in a fixed cell, out of memory (72 atoms, 18 k-points, spin-polarised, cell with vacuum): 7 s on 32 vCPUs (Intel Xeon).", "Together these used 141 vCPU-hours and 54 s of an H100.", "These runs were for 5 cuts of its faces together."]}}